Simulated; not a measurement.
{"formula": "AgHf2(PO4)3", "space_group": "R-3c", "property": "band gap", "method": {"name": "HSE06, without phonons or spin–orbit coupling, but for the values that name the coupling", "program": "dft"}, "notes": ["The change that spin–orbit coupling makes to the gap is from HSE06 made self-consistent with it."], "values": {"band_gap_eV": 5.77, "gap_type": "direct", "valence_top_at": "Γ", "conduction_bottom_at": "Γ", "least_direct_gap_eV": 5.77, "band_gap_with_spin_orbit_eV": 5.7, "least_direct_gap_with_spin_orbit_eV": 5.7}, "structure": {"cell": {"a": 8.83, "c": 22.731}, "sites": [["Ag", "6b", 0, 0, 0], ["Hf", "12c", 0, 0, 0.1451], ["P", "18e", 0.2895, 0, 0.25], ["O", "36f", 0.0177, 0.2, 0.195], ["O", "36f", 0.0247, 0.195, 0.9121]], "relaxed_in": "r²SCAN", "starting_structure": "a calculated one from the Materials Cloud three-dimensional crystals database, as copied in the data set Massive Atomic Diversity"}, "ground_state": {"method": "r²SCAN", "program": "dft", "energy_above_hull_meV_per_atom": 0, "band_gap_eV": 4.37, "band_gap_with_spin_orbit_eV": 4.3, "magnetic_order": "none"}, "notes_on_the_results": {"on_the_method": {"known_error": "In our tests on crystals other than halides to which it gave 4 to 6 eV, HSE06 missed 14 measured band gaps by 0.4 eV on average, nearly always too narrow, and 28 edges of absorption by as much, either way."}}, "run_times": {"this_property": ["HSE06 single point with band energies (36 atoms, 16 k-points, bands at 2 k-points): 41 s on 16 vCPUs (AMD EPYC).", "HSE06 single point (36 atoms, 2×2×2 k-mesh): 13 s on 16 vCPUs (AMD EPYC).", "HSE06+SOC single point (36 atoms, 2×2×2 k-mesh): 58 s on 32 vCPUs (AMD EPYC).", "Together these used 45 vCPU-minutes."]}}